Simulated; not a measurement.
{"formula": "SrCa2Se3", "space_group": "P-3m1", "property": "point defect", "of": {"defect": "Se vacancy", "site": ["Se", "1b", 0, 0, 0.5]}, "method": {"name": "r²SCAN+rVV10 supercell at one k-point, searched from several starting structures in PBEsol, corrected for its size, and set against HSE06's band edges", "program": "VASP 6.6.1, with our DFT code for the band edges and the permittivity, and pydefect 0.10.1 for the correction", "known_error": "Seven anion vacancies' levels were 0.6 eV from measured ones on average; formation energies were 0.5 eV off for Schottky and Frenkel pairs, nearly all in halides, and a like calculation of neutral oxygen vacancies was 0.8 eV off."}, "notes": ["The remaining notes are on the crystal's structure and ground state.", "The gap in r²SCAN+rVV10 is typically 20 to 30% too narrow, by our tests."], "caution": "Some of these results are doubtful; see the notes after them.", "structure": {"cell": {"a": 4.255, "c": 10.437}, "sites": [["Sr", "1a", 0, 0, 0], ["Ca", "2d", "1/3", "2/3", 0.3388], ["Se", "1b", 0, 0, 0.5], ["Se", "2d", "1/3", "2/3", 0.8217]], "relaxed_in": "r²SCAN+rVV10", "starting_structure": "a calculated one from the Open Quantum Materials Database"}, "values": {"host_band_gap_eV": 2.97, "stable_charges": [2, 1, 0], "further_charges_may_be_stable": true, "transition_levels": [{"charges": "+2/+1", "above_valence_band_eV": 1.37, "below_conduction_band_eV": 1.6}, {"charges": "+1/0", "above_valence_band_eV": 2.4, "below_conduction_band_eV": 0.56}], "formation_energy_with_fermi_level_at_valence_band_top_eV": {"+2": -3.26, "+1": -1.89, "0": 0.51}, "formation_energy_with_fermi_level_in_mid_gap_eV": -0.41, "growth_for_these_energies": {"favours_the_defect": "most", "chemical_potentials_from_elements_at_0_K_eV": {"Se": -4.67}, "in_equilibrium_with": ["the phases into which the crystal would decompose, in its place", "elemental Ca", "solid CaSe from the Materials Project"]}, "opposite_growth": {"chemical_potentials_from_elements_at_0_K_eV": {"Se": 0.0}, "in_equilibrium_with": ["the phases into which the crystal would decompose, in its place", "elemental Se"], "adds_to_formation_energy_eV": 4.67}, "unpaired_electrons": {"+2": 0, "+1": 1, "0": 0}, "capture_of_a_carrier": {"charge_before": 2, "captures": "electron", "zero_phonon_line_eV": 1.6, "relaxation_energy_eV": 0.5, "mean_phonon_energy_meV": 23, "huang_rhys_factor": 21.5, "classical_barrier_to_nonradiative_capture_eV": 0.61, "emission_peak_if_radiative_eV": 1.1, "emission_width_at_300_K_eV": 0.39}}, "ground_state": {"method": "r²SCAN+rVV10", "program": "our DFT code", "energy_above_hull_meV_per_atom": 9, "magnetic_order": "none"}, "notes_on_the_results": {"notes": ["Charges from +2 to 0 were calculated, in a supercell of 54 atoms whose images lie 12.8 Å apart. There, at one mean-value k-point, away from Γ, VASP relaxed eight defect structures with PBEsol, and then, with r²SCAN+rVV10, the best at each charge that the defect held. A relaxation stops, often at its first step in the second functional, once it is predicted to gain under 4 meV more in the first or 8 meV in the second, and that gain is counted. One that runs out of steps may have up to 50 meV left. The size correction (after Kumagai and Oba) uses a static permittivity of 10.6 to 10.7 by axis. Of two sites it is on the one that is lowest at a charge of +2, by 0.13 eV in PBEsol. Its other charges were started only there, and on another site its levels may differ.", "Aligned by the mean electrostatic potential, HSE06's valence-band top lies 0.30 eV below r²SCAN+rVV10's, and its conduction-band bottom 0.20 eV above r²SCAN+rVV10's, whose gap is 2.46 eV with the supercell's settings. Unless it is said below, a deep level stays put while those edges move, so its depth changes by that edge's shift.", "At a charge of +2, its 6 nearest Ca (at first 2.98 Å away) move about 0.25 Å outwards. At a charge of +1, with one unpaired electron and 61% of the atoms' spin on six Ca, its 6 nearest Ca (at first 2.98 Å away) move about 0.1 Å outwards. At a charge of 0, its 6 nearest Ca (at first 2.98 Å away) move by under 0.05 Å on average.", "These energies put the crystal 9 meV per atom above its competing phases of other formulas, which is within the functional's error, so it is taken as level with them, which narrows the chemical potentials' range or fixes them.", "At a charge of +2 the defect can capture an electron from the conduction-band bottom, which frees 1.60 eV. The atoms then move, by 3.1 amu^½ Å in mass-weighted distance, and give 0.50 eV to phonons, so the emission peaks at 1.10 eV. Of that relaxation, 0.19 eV is the correction for the cell's size, mostly for the ions' polarisation beyond it. The motion and its forces are only those within the cell. By the forces that set off that motion, the phonons' mean energy is 23 meV, and so the Huang–Rhys factor is 22. That makes the band 0.25 eV wide at half its height in the cold, and 0.39 eV at 300 K. The two states' parabolas cross 0.61 eV up, which is the classical barrier to capture without light. Any error in HSE06's gap passes into these energies. Stiff modes rule the phonons' mean energy, so the Huang–Rhys factor is a lower bound. In our tests in GaN, this method's emission peaks were 0.15 to 0.9 eV too low.", "No run was made at a negative charge, since the search stops where PBEsol shows no level of the defect's own for more electrons, so such a state isn't ruled out.", "With the Fermi level less than 1.89 eV above the valence-band top its energy is below zero, so it would form until it had pushed the Fermi level back.", "HSE06 often makes so wide a gap too narrow, by a few tenths of an eV or, in the widest, by over 2 eV, so levels may lie further from one edge or both than is given, and one just inside the true gap may be missed. The edges' error also passes into the formation energies of charged states, and of those with a shallow or localised carrier."]}, "run_times": {"this_property": ["Our DFT code, r²SCAN single point, 2 runs (6 atoms): 6 s (81 k-points) and 8 s (243 k-points) on 4 vCPUs (AMD EPYC).", "Our DFT code, r²SCAN single point with band energies, 2 runs (6 atoms, 81 k-points): 7 s (bands at 11 k-points) and 13 s (bands at 58 k-points) on 4 vCPUs (AMD EPYC).", "Our DFT code, HSE06 single point with band energies (6 atoms, 81 k-points, bands at 1 k-point): 24 s on 16 vCPUs (AMD EPYC).", "Our DFT code, r²SCAN single point with band energies (6 atoms, 144 k-points, bands at 4 k-points): 8 s on 4 vCPUs (Intel Xeon).", "Our DFT code, r²SCAN DFPT Γ-point phonons, permittivity and Born charges with their ground state (6 atoms, 81 k-points, further k-points of its own for the field's response): 14 s on 16 vCPUs (AMD EPYC).", "pydefect, finite-size charge corrections, 9 runs: 2 s each on 4 vCPUs (Intel Xeon), summing to 18 s.", "Its runs, timed or not, include those on the perfect crystal, and any on an element, but not those behind its hull of competing phases."]}}